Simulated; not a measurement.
{"formula": "Na3AlP2", "space_group": "Ibam", "property": "Seebeck coefficient against doping and temperature", "of": {"carriers": "electrons"}, "method": {"name": "Boltzmann equation at a constant relaxation time, on HSE06's bands with spin–orbit coupling, as our own script fitted them to its levels and r²SCAN's", "program": "The DFT code and BoltzTraP2 26.3.1", "known_error": "In our only tests with gaps over 1 eV in r²SCAN, on three oxides and TiCoSb, whose gaps reach 2.2 eV, it fell short of all 14 measured coefficients, typically by a third."}, "notes": ["BoltzTraP2 interpolated the bands from 350 k-points that symmetry leaves distinct, and misses further points near the edges by about 2 meV.", "Each mass is that of one parabolic band with as many electrons and the same conductivity or Seebeck coefficient.", "The values without an axis are for grains of all orientations side by side.", "While one sign of carrier conducts, the coefficient depends on how the relaxation time changes with energy, and not on its length. The second set of values has scattering in proportion to the density of states, which in doped crystals missed measurements by more, nearly always falling short, and sometimes had the wrong sign.", "Doping only moves the Fermi level in the static crystal's bands, which is crude at 10²¹ per cm³. Phonon drag and polarons are left out, and whether the crystal can be so doped or so heated isn't calculated.", "The remaining notes are on the crystal's structure and ground state.", "The gap in r²SCAN is typically 20 to 30% too narrow, by our tests."], "structure": {"cell": {"a": 6.758, "b": 13.198, "c": 6.003}, "sites": [["Na", "4a", 0, 0, 0.25], ["Na", "8j", 0.1881, 0.3091, 0], ["Al", "4b", 0.5, 0, 0.25], ["P", "8j", 0.1975, 0.6013, 0]], "relaxed_in": "r²SCAN", "starting_structure": "a measured one from the Crystallography Open Database"}, "values": {"net_doping_per_cm3": [1e+18, 1e+19, 1e+20, 1e+21], "seebeck_coefficient_microvolt_per_K": {"300 K": [-479, -284, -112, -35], "600 K": [-573, -376, -190, -67], "900 K": [-633, -435, -245, -94]}, "seebeck_coefficient_with_scattering_by_density_of_states_microvolt_per_K": {"300 K": [-426, -234, -76, -13], "600 K": [-514, -318, -135, -21], "900 K": [-566, -369, -179, -34]}, "seebeck_coefficient_by_axis_microvolt_per_K": {"a": {"300 K": [-479, -284, -109, -30], "600 K": [-566, -369, -181, -59], "900 K": [-622, -424, -233, -86]}, "b": {"300 K": [-477, -283, -117, -37], "600 K": [-582, -386, -202, -67], "900 K": [-644, -447, -256, -89]}, "c": {"300 K": [-479, -284, -112, -37], "600 K": [-572, -375, -189, -72], "900 K": [-634, -437, -246, -103]}}, "conductivity_over_relaxation_time_1e18_per_ohm_m_s": {"300 K": [0.065, 0.65, 6.4, 55], "600 K": [0.063, 0.63, 6.2, 53], "900 K": [0.06, 0.6, 5.8, 49]}, "conductivity_over_relaxation_time_by_axis_1e18_per_ohm_m_s": {"a": {"300 K": [0.065, 0.65, 6.4, 45], "600 K": [0.062, 0.61, 5.9, 43], "900 K": [0.056, 0.56, 5.4, 40]}, "b": {"300 K": [0.046, 0.46, 4.5, 50], "600 K": [0.046, 0.46, 4.6, 47], "900 K": [0.046, 0.46, 4.6, 43]}, "c": {"300 K": [0.084, 0.84, 8.4, 70], "600 K": [0.081, 0.81, 8.0, 69], "900 K": [0.077, 0.77, 7.6, 65]}}, "fermi_level_above_the_conduction_band_bottom_eV": {"300 K": [-0.08, -0.01, 0.08, 0.34], "600 K": [-0.21, -0.09, 0.05, 0.33], "900 K": [-0.37, -0.19, 0.01, 0.31]}, "conductivity_mass_in_electron_masses": {"300 K": [0.43, 0.43, 0.44, 0.51], "600 K": [0.45, 0.45, 0.46, 0.53], "900 K": [0.47, 0.47, 0.48, 0.57]}, "seebeck_mass_in_electron_masses": {"300 K": [0.89, 0.89, 0.89, 1.2], "600 K": [0.92, 0.93, 0.95, 1.1], "900 K": [0.98, 0.98, 1.0, 1.1]}, "highest_power_factor_over_relaxation_time_1e10_W_per_m_K2_s": {"300 K": 8.2, "600 K": 26, "900 K": 48}, "doping_at_that_power_factor_per_cm3": {"300 K": 7e+19, "600 K": 5e+20, "900 K": 5e+20}, "seebeck_coefficient_at_that_power_factor_microvolt_per_K": {"300 K": -131, "600 K": -97, "900 K": -130}, "with_a_coefficient_of_at_least_100_microvolt_per_K": {"highest_power_factor_over_relaxation_time_1e10_W_per_m_K2_s": {"600 K": 26}, "doping_at_that_power_factor_per_cm3": {"600 K": 4e+20}, "seebeck_coefficient_at_that_power_factor_microvolt_per_K": {"600 K": -101}}, "gap_of_these_bands_eV": 2.19}, "ground_state": {"method": "r²SCAN", "program": "dft", "energy_above_hull_meV_per_atom": 0, "magnetic_order": "none"}, "notes_on_the_results": {"notes": ["The bands are r²SCAN's, corrected by a fit to HSE06's own levels at 73 k-points. Near the edges the fit misses a point that is left out of it by about 8 meV, on average.", "The bands have a gap of 2.19 eV, against a gap of 1.88 eV in r²SCAN with spin–orbit coupling.", "Within 0.3 eV of their bottom, the conduction bands have minima at a point near k = (0, 0.99, 0.26) (2 valleys), at Γ (one valley, 0.01 eV higher) and at Γ (one valley, 0.19 eV higher). Here k is in the reciprocal axes of the conventional cell. Valleys with a barrier of under 15 meV between them count as one.", "The highest power factor is sought among the dopings of 10¹⁷ to 10²¹ per cm³ that give the coefficient the carriers' own sign, and leave the Fermi level within 0.5 eV of the gap. At 600 K its coefficient is under 100 μV/K in size, so the carriers' own conduction of heat would leave a poor thermoelectric."]}, "run_times": {"this_property": ["r²SCAN+SOC single point with band energies, 7 runs (12 atoms, 32 k-points): from 6 s (bands at 4 k-points) to 20 s (bands at 49 k-points) on 16 vCPUs, summing to 99 s.", "r²SCAN+SOC single point with band energies (12 atoms, 32 k-points, bands at 3 k-points): 13 s on 4 vCPUs (Intel Xeon 6975P-C).", "Gaussian-process model of a hybrid's correction to the bands, 4 runs: 2 to 4 s each on 4 vCPUs (Intel Xeon), summing to 11 s.", "HSE06+SOC single point with band energies, 3 runs (12 atoms, 16 k-points, light settings): from 81 s to 2.0 min (both of those: bands at 20 k-points) on 16 vCPUs (Intel Xeon), summing to 5.0 min.", "BoltzTraP2, band interpolation and Boltzmann transport (12 atoms, 10 bands, 350 irreducible k-points): 10 s on 4 vCPUs (Intel Xeon).", "BoltzTraP2, band interpolation and search for valleys (12 atoms, 10 bands, 350 irreducible k-points): 7 s on 4 vCPUs (Intel Xeon).", "Together these used 1.8 vCPU-hours."]}}